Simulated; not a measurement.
{"formula": "Cs3Cu8Se6", "space_group": "C2/m", "property": "orbital make-up of the electronic states", "method": {"name": "r²SCAN, with Löwdin's projections of the states", "program": "our DFT code", "known_error": "In our tests on 61 crystals, our DFT code and VASP agreed within 0.05 eV on a centre and 1 point on a share nine times in ten, but another choice of orbitals often changes a share by 10 to 60% of itself, and typically moves a centre by 0.1 eV, or by 0.3 for an early metal's d and 0.7 for a metal's p."}, "notes": ["Our DFT code projects the states on free atoms' orbitals, made orthogonal by Löwdin's method, and our own script averages over energy, so counts and shares are approximate.", "A shell's centre is the mean energy of the middle 80% of its filled states, over all its element's atoms, and its marks are the means around their 10% and 90% points. Its count includes its share of the bonds, so a formally empty shell has one too.", "Energies are from the Fermi level, and states are counted down to −12 eV, or −17 for Cs 5p and Se 4p. A shell may have gaps between its marks, so its centre is a mean and needn't be a level. Weight in a distant band can pull a mark far out, and the centre too.", "Densities of states are of both spins, and are converged to about 5%, except beside narrow peaks and in dips. Those at the Fermi level are averaged over about 0.1 eV, so beside a steep edge they take in its tail.", "The empty d shell of Cs isn't projected on, though those of Ca, Sr and Ba are. So the other atoms' figures take in part of that weight, and can read up to about a fifth higher than they would beside one of those three.", "The rest of the states lies in shells that aren't named, such as most elements' outer s, or in no orbital, as between the atoms. Most metals' empty p shells aren't projected on, so their neighbours' counts and shares take in part of that weight.", "These states are calculated without spin–orbit coupling, which would split Cs 5p and Se 4p."], "values": {"filled_shells": {"Cs 5p": {"electrons_per_atom": 6.0, "centre_eV": -9.45, "lower_mark_eV": -9.9, "upper_mark_eV": -8.9}, "Cu 3d": {"electrons_per_atom": 9.8, "centre_eV": -2.36, "lower_mark_eV": -3.9, "upper_mark_eV": -1.1}, "Se 4p": {"electrons_per_atom": 5.0, "centre_eV": -3.47, "lower_mark_eV": -5.6, "upper_mark_eV": -0.6}}, "states_at_the_fermi_level_per_eV_per_atom": 0.32, "mean_states_per_eV_per_atom_in_ranges_from_the_fermi_level": {"−1.5 to 0 eV": 0.81, "−0.3 to 0 eV": 0.42, "0 to 0.3 eV": 0.2, "0 to 1.5 eV": 0.062}, "shares_at_the_fermi_level_percent": {"Se 4p": 53, "Cu 3d": 43, "the rest": 4}, "states_at_the_fermi_level_per_eV_per_atom_of_its_element": {"Cu 3d": 0.3, "Se 4p": 0.48}}, "structure": {"cell": {"a": 19.136, "b": 4.021, "c": 10.502, "beta": 108.73}, "sites": [["Cs", "2a", 0, 0, 0], ["Cs", "4i", 0.192, 0, 0.3081], ["Cu", "4i", 0.0178, 0, 0.6341], ["Cu", "4i", 0.197, 0, 0.9114], ["Cu", "4i", 0.3962, 0, 0.2172], ["Cu", "4i", 0.425, 0, 0.4633], ["Se", "4i", 0.1487, 0, 0.6548], ["Se", "4i", 0.3352, 0, 0.9827], ["Se", "4i", 0.4664, 0, 0.7009]], "relaxed_in": "r²SCAN", "starting_structure": "a measured one from the Crystallography Open Database"}, "ground_state": {"method": "r²SCAN", "program": "our DFT code", "energy_above_hull_meV_per_atom": 17, "magnetic_order": "none"}, "notes_on_the_results": {"notes": ["Within 1.5 eV of the Fermi level the density of states, per eV and atom and averaged over about 0.1 eV, is highest (1.20) at −0.85 eV. Unaveraged, it is under 0.002, as in a gap or a very light band, from about +0.28 to +1.03 eV."]}, "run_times": {"this_property": ["Our DFT code, r²SCAN single point with density of states (17 atoms, 324 k-points, 2,023-point k-mesh for the density of states): 3.4 min on 16 vCPUs (AMD EPYC)."]}}